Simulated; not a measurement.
{"series": "Crystals of M2(CH2SiMe3)4(OiPr)2 (CH2SiMe3 is C[Si](C)(C)[CH2-]; OiPr is CC(C)[O-])", "what_changes": "the metal M, or the crystal's form", "about": "These values are gathered from the members' own records, and the series may have further members that aren't given here. A pair of members is compared in the methods that have both. The methods disagree on it if two put it in opposite orders, each by more than any stated margin, and it's otherwise too close to tell if one is within that margin. Signs are counted likewise. A percentage is null where the mean size is within the margin. Agreement between methods doesn't show that they're right.", "quantities": [{"quantity": "the static energy of sublimation, in kJ/mol", "methods_and_checks": ["Plane-wave PAW DFT in VASP 6.6.1, at 520 eV, without spin–orbit coupling. rev-vdW-DF2 relaxed the crystal, with its cell and in its starting symmetry unless a mode at Γ proved clearly unstable, and the free molecule. r²SCAN-D4, r²SCAN+rVV10 and, in all but the dearest crystals, PBE0-D4 are single points on those structures. The compound is taken to stay this crystal and to evaporate whole: melting, other crystal forms, the loss of a ligand and decomposition weren't calculated, so a value doesn't show that it can be sublimed. In a check against measurements, rev-vdW-DF2 met our marks for enthalpies and temperatures, but missed our mark for changes between like compounds. They're mostly halides, carbonyls, cyclopentadienyls and β-diketonates, with no amide or alkoxide. Some vibrations, single points and gases' shapes were redone after its first scores. On 69 measured crystals the enthalpy's mean error was 13% in rev-vdW-DF2, 13% in r²SCAN-D4, 19% in r²SCAN+rVV10 and 11% in PBE0-D4, with biases of +8%, +3%, +17% and +3%. Part of that is the measurements', as two of one compound differ by 13% on average, in the 39 that have several. In rev-vdW-DF2 the change between 92 like pairs was off by 14 kJ/mol (81% of its mean size), with the right sign in 40 of the 53 changes of 10 kJ/mol or more. On 29, the kelvins at which a measured pressure is reached were off by 8%, 12%, 8% and 12%, in that order of methods, and the pressures by a mean 1.0, 1.6, 1.0 and 1.7 powers of ten. For the 16 metal-organics, hypothetical packings included, log10 of the calculated pressure over the measured one averaged +1.2, +1.9, +0.1 and +2.4, and 9 M(acac)3's entropies of sublimation were 12 to 20% too high, which r²SCAN+rVV10's high enthalpies offset. Hypothetical packings were off by 24% in 25 enthalpies and 15% in 6 temperatures, in rev-vdW-DF2. The worst temperature, ZrBr4's, was off by -44%."], "members": [{"member": "Al2(CH2SiMe3)4(OiPr)2 in P-1, hypothetical, packed as its analogue in COD 4064161", "rev-vdW-DF2": 158.7, "r²SCAN-D4": 136.1, "r²SCAN+rVV10": 155.6, "PBE0-D4": 133.2}, {"member": "Ga2(CH2SiMe3)4(OiPr)2 in P-1, hypothetical, packed as its analogue in COD 4064161", "rev-vdW-DF2": 161.9, "r²SCAN-D4": 141.6, "r²SCAN+rVV10": 159.2, "PBE0-D4": 141.0}, {"member": "In2(CH2SiMe3)4(OiPr)2 in P-1, COD 4064161", "rev-vdW-DF2": 163.6, "r²SCAN-D4": 141.3, "r²SCAN+rVV10": 160.4, "PBE0-D4": 141.7}], "agreement": {"margin": 2.0, "all methods": {"on_each_member's_sign": {"agree": 3, "disagree": 0}, "on_each_pair's_order": {"agree": 2, "disagree": 0, "too_close_to_tell": 1}}, "r²SCAN-D4 against rev-vdW-DF2": {"on_each_member's_sign": {"agree": 3, "disagree": 0}, "on_each_pair's_order": {"agree": 2, "disagree": 0, "too_close_to_tell": 1}, "mean_difference": -21.7, "mean_absolute_difference_as_percent_of_the_mean_size": 13.5, "mean_absolute_difference_in_changes_between_members_as_percent_of_their_mean_size": 46.9}, "r²SCAN+rVV10 against rev-vdW-DF2": {"on_each_member's_sign": {"agree": 3, "disagree": 0}, "on_each_pair's_order": {"agree": 2, "disagree": 0, "too_close_to_tell": 1}, "mean_difference": -3.0, "mean_absolute_difference_as_percent_of_the_mean_size": 1.9, "mean_absolute_difference_in_changes_between_members_as_percent_of_their_mean_size": 10.2}, "PBE0-D4 against rev-vdW-DF2": {"on_each_member's_sign": {"agree": 3, "disagree": 0}, "on_each_pair's_order": {"agree": 2, "disagree": 0, "too_close_to_tell": 1}, "mean_difference": -22.8, "mean_absolute_difference_as_percent_of_the_mean_size": 14.1, "mean_absolute_difference_in_changes_between_members_as_percent_of_their_mean_size": 93.9}}}]}